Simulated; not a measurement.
{"formula": "YAl", "space_group": "Cmcm", "property": "phonon-limited electrical resistivity", "method": {"name": "An attempt at harmonic phonons and their coupling to each spin's electrons by linear response in PBEsol, without spin–orbit coupling", "program": "dft", "known_error": "It leaves out magnons and disorder of the spins, and in our tests it gave 0.24 to 0.79 times the measured resistivities of seven magnets that are ordered at 300 K, and Fe's current a polarisation of 21%, against 77% measured in a film (arXiv:2412.20531)."}, "notes": ["It's in PBEsol since we don't run r²SCAN's linear response on magnets."], "caution": "Some of these results are doubtful; see the notes after them.", "structure": {"cell": {"a": 4.372, "b": 11.16, "c": 4.193}, "sites": [["Y", "4c", 0, 0.1407, 0.25], ["Al", "4c", 0, 0.4286, 0.25]], "relaxed_in": "r²SCAN", "starting_structure": "a calculated one from the Materials Project"}, "values": {"resistivity_300K_microohm_cm": null}, "ground_state": {"method": "r²SCAN", "program": "dft", "energy_above_hull_meV_per_atom": 9, "magnetic_order": "ferromagnetic"}, "notes_on_the_results": {"notes": ["No value is given. PBEsol loses or turns 44% of its moments, so the response would be of another state than the ground state's. Either state may be the real one.", "PBEsol relaxes it to a rather different crystal. Its moments change by 100% with the smearing and k-points of the linear response, so they are too fragile for it.", "The run wasn't on the structure given, but on the one to which it relaxes again in PBEsol.", "The remaining notes are on the crystal's structure and ground state.", "The crystal lies 9 meV per atom above another structure of this formula, one built by analogy with a form of TbAl, in space group Pbcm.", "DFT often gives a metal weak moments that the real one lacks, so this one's may not be real."]}, "run_times": {"this_property": ["PBEsol single point (4 atoms, 120 k-points, spin-polarised): 6 s on 4 vCPUs (AMD EPYC).", "PBEsol relaxation, 2 runs (4 atoms, 420 k-points): 7 s (2 steps) and 17 s (13 steps) on 4 vCPUs (AMD EPYC).", "PBEsol relaxation, 2 runs (4 atoms, 2,160 k-points, 6 steps): 12 s and 26 s (spin-polarised) on 16 vCPUs (AMD EPYC).", "PBEsol DFPT electron–phonon coupling with its ground state and Boltzmann resistivity, stopped early after an imaginary phonon (4 atoms, 405 k-points, 15-point q-mesh, spin-polarised): 3.5 min on 16 vCPUs (AMD EPYC).", "Together these used 68 vCPU-minutes."]}}